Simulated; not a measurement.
{"formula": "TmRuSi", "space_group": "Pnma", "property": "orbital make-up of the electronic states", "method": {"name": "r²SCAN, with Löwdin's projections of the states", "program": "our DFT code", "known_error": "In our tests on 61 crystals, our DFT code and VASP agreed within 0.05 eV on a centre and 1 point on a share nine times in ten, but another choice of orbitals often changes a share by 10 to 60% of itself, and typically moves a centre by 0.1 eV, or by 0.3 for an early metal's d and 0.7 for a metal's p."}, "notes": ["Our DFT code projects the states on free atoms' orbitals, made orthogonal by Löwdin's method, and our own script averages over energy, so counts and shares are approximate.", "A shell's centre is the mean energy of the middle 80% of its filled states, over all its element's atoms, and its marks are the means around their 10% and 90% points. Its count includes its share of the bonds, so a formally empty shell has one too.", "Energies are from the Fermi level, and states are counted down to −12 eV, or −17 for Tm 5d and Si 3p. A shell may have gaps between its marks, so its centre is a mean and needn't be a level. Weight in a distant band can pull a mark far out, and the centre too.", "Densities of states are of both spins, and are converged to about 5%, except beside narrow peaks and in dips. Those at the Fermi level are averaged over about 0.1 eV, so beside a steep edge they take in its tail.", "The rest of the states lies in shells that aren't named, such as most elements' outer s, or in no orbital, as between the atoms. Most metals' empty p shells aren't projected on, so their neighbours' counts and shares take in part of that weight.", "The d shell of Tm is wide enough to take in part of the neighbours' states, so its weight in the filled states and at the Fermi level can be too high.", "The remaining notes are on the crystal's structure and ground state.", "Tm is calculated as trivalent, with its 4f electrons held in the core, so their moment and levels are left out. Its PAW file is pslibrary's, regenerated with an added f projector that was set by agreement with VASP."], "caution": "The crystal's structure or ground state is in some doubt; see the notes after the results.", "values": {"filled_shells": {"Tm 5d": {"electrons_per_atom": 2.1, "centre_eV": -2.55, "lower_mark_eV": -7.0, "upper_mark_eV": -0.3}, "Ru 4d": {"electrons_per_atom": 7.5, "centre_eV": -2.31, "lower_mark_eV": -4.5, "upper_mark_eV": -0.7}, "Si 3p": {"electrons_per_atom": 2.8, "centre_eV": -3.29, "lower_mark_eV": -4.9, "upper_mark_eV": -0.7}}, "states_at_the_fermi_level_per_eV_per_atom": 0.72, "mean_states_per_eV_per_atom_in_ranges_from_the_fermi_level": {"−1.5 to 0 eV": 0.83, "−0.3 to 0 eV": 0.85, "0 to 0.3 eV": 0.42, "0 to 1.5 eV": 0.39}, "shares_at_the_fermi_level_percent": {"Ru 4d": 37, "Tm 5d": 32, "Si 3p": 22, "the rest": 8}, "states_at_the_fermi_level_per_eV_per_atom_of_its_element": {"Tm 5d": 0.7, "Ru 4d": 0.8, "Si 3p": 0.48}}, "structure": {"cell": {"a": 6.885, "b": 4.275, "c": 7.028}, "sites": [["Tm", "4c", 0.0129, 0.25, 0.1884], ["Ru", "4c", 0.3458, 0.25, 0.9347], ["Si", "4c", 0.1972, 0.25, 0.6066]], "relaxed_in": "r²SCAN", "starting_structure": "a calculated one from the Materials Project"}, "ground_state": {"method": "r²SCAN", "program": "our DFT code", "energy_above_hull_meV_per_atom": 0, "magnetic_order_without_4f_moments": "none"}, "notes_on_the_results": {"notes": ["Within 1.5 eV of the Fermi level the density of states, per eV and atom and averaged over about 0.1 eV, is highest (1.18) at the lower end of that range. Within 1.5 eV of the Fermi level it is lowest (0.31) at +0.25 eV.", "The remaining notes are on the crystal's structure and ground state.", "Learned potentials relaxed some other structures of this formula and put them higher, and DFT didn't calculate them, so one may still be lower."]}, "run_times": {"this_property": ["Our DFT code, r²SCAN single point with density of states (12 atoms, 200 k-points, 1,500-point k-mesh for the density of states): 30 s on 16 vCPUs (AMD EPYC)."]}}